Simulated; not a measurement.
{"series": "As in place of B at the dislocations of BP", "what_changes": "the dislocation", "about": "These values are gathered from the members' own records, and the series may have further members that aren't given here. A pair of members is compared in the methods that have both. The methods disagree on it if two put it in opposite orders, each by more than any stated margin, and it's otherwise too close to tell if one is within that margin. Signs are counted likewise. A percentage is null where the mean size is within the margin. Agreement between methods doesn't show that they're right.", "quantities": [{"quantity": "the binding energy at the best place found, with the Fermi level at mid-gap unless a note says otherwise, in eV (positive for attraction)", "methods_and_checks": ["Plane-wave PAW DFT, on periodic arrays of dislocations 1 to 4 nm apart. r²SCAN relaxed the structures, and the other methods are single points. This kind of calculation missed its small check against measurements. In Si, r²SCAN binds neutral O 44% and neutral B 90% more strongly than measured, and neutral Au 53% more weakly, though measurements average over sites. A weaker check of sites, mostly against images of nitride alloys, passed with 9 of 10: in eight cases in GaN, AlN and diamond (four from one experiment) r²SCAN puts the solute on the observed side of the core, as its size alone would, and in GaN it picks the dislocation that gathers more Al, but not the one that gathers more Mg. Binding energies in other hosts, and the charge levels, are unchecked."], "members": [{"member": "30° Shockley partial (B core)", "note": "Its charge is +2 at the core and +2 in the perfect crystal. The guest has left its site and is bonded to B, as when it changes places with a neighbour, both at the core and in the perfect crystal. Its record lists doubts.", "r²SCAN": 1.98, "HSE06": 2.03, "dielectric-dependent r²SCAN hybrid": 2.03}, {"member": "30° Shockley partial (P core)", "note": "Its charge is 0 at the core and +2 in the perfect crystal. The guest has left its site and is bonded to B, as when it changes places with a neighbour, but only in the perfect crystal.", "r²SCAN": 1.27, "HSE06": 1.09, "dielectric-dependent r²SCAN hybrid": 1.17}], "agreement": {"margin": 0.03, "all methods": {"on_each_member's_sign": {"agree": 2, "disagree": 0}, "on_each_pair's_order": {"agree": 1, "disagree": 0}}, "HSE06 against r²SCAN": {"on_each_member's_sign": {"agree": 2, "disagree": 0}, "on_each_pair's_order": {"agree": 1, "disagree": 0}, "mean_difference": -0.065, "mean_absolute_difference_as_percent_of_the_mean_size": 7.1, "mean_absolute_difference_in_changes_between_members_as_percent_of_their_mean_size": 32.4}, "dielectric-dependent r²SCAN hybrid against r²SCAN": {"on_each_member's_sign": {"agree": 2, "disagree": 0}, "on_each_pair's_order": {"agree": 1, "disagree": 0}, "mean_difference": -0.025, "mean_absolute_difference_as_percent_of_the_mean_size": 4.6, "mean_absolute_difference_in_changes_between_members_as_percent_of_their_mean_size": 21.1}}}]}